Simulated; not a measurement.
{"formula": "SiC", "space_group": "P6_3mc", "property": "self-trapping of a carrier as a small polaron", "of": {"carrier": "electron"}, "method": {"name": "r²SCAN supercell at one k-point, searched from several distortions in PBEsol, with the carrier's self-interaction avoided by taking its energy from an orbital of the distorted, neutral cell and its forces from a run with a twentieth of it", "program": "VASP 6.6.1, with our DFT code for the permittivities", "known_error": "In 34 cases in oxides and halides, of which only three were free holes, it agreed with measurement on whether a carrier traps itself."}, "notes": ["A starting distortion around a single atom was calculated for Si, and for no other element. A lower state may have been missed, since the starting structures covered three of the four sites of Si.", "Only a few of the crystal's bonds and sites were distorted, so a trap elsewhere isn't ruled out.", "The remaining notes are on the crystal's structure and ground state.", "The gap in r²SCAN is typically 20 to 30% too narrow, by our tests."], "caution": "The crystal's structure or ground state is in some doubt; see the notes after the results.", "structure": {"cell": {"a": 3.079, "c": 20.137}, "sites": [["Si", "2a", 0, 0, 0], ["Si", "2b", "1/3", "2/3", 0.1249], ["Si", "2b", "1/3", "2/3", 0.3751], ["Si", "2b", "1/3", "2/3", 0.75], ["C", "2a", 0, 0, 0.0938], ["C", "2b", "1/3", "2/3", 0.2186], ["C", "2b", "1/3", "2/3", 0.4688], ["C", "2b", "1/3", "2/3", 0.844]], "relaxed_in": "r²SCAN", "starting_structure": "a measured one from the Crystallography Open Database"}, "values": {"trapping_energy_eV": 0.0}, "ground_state": {"method": "r²SCAN", "program": "our DFT code", "energy_above_hull_meV_per_atom": 0, "magnetic_order": "none"}, "notes_on_the_results": {"notes": ["The supercell has 144 atoms, and its images lie 9.2 Å apart. In that cell, at one mean-value k-point, away from Γ, VASP relaxed four starting distortions with PBEsol, in which none bound the electron, and then the likeliest of them with r²SCAN. In r²SCAN, at that k-point, the undistorted cell's lowest empty orbital is 54% on Si and 46% on C, counting only what lies within spheres about the atoms, which would miss much of it if it is s-like.", "No self-trapped electron was found. From the likeliest starting structure it spread too far to count as localised in both functionals, even when the forces that it exerts on the atoms were artificially increased. So the trapping energy is given as 0. A large polaron, wider than the cell, isn't ruled out.", "The remaining notes are on the crystal's structure and ground state.", "One structure of this formula that might lie lower, SiC (a second form in space group R3m, with 98 atoms in its primitive cell), went uncalculated, so the energy above the hull may be too low."]}, "run_times": {"this_property": ["Our DFT code, r²SCAN single point (16 atoms, 128 k-points): 8 s on 4 vCPUs (AMD EPYC).", "Our DFT code, r²SCAN DFPT Γ-point phonons, permittivity and Born charges with their ground state (16 atoms, 128 k-points, further k-points of its own for the field's response): 30 s on 16 vCPUs (AMD EPYC)."]}}